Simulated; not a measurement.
{"formula": "MnAu4Zn7", "space_group": "P-1", "property": "orbital make-up of the electronic states", "method": {"name": "r²SCAN, with Löwdin's projections of the states", "program": "our DFT code", "known_error": "In our tests on 61 crystals, our DFT code and VASP agreed within 0.05 eV on a centre and 1 point on a share nine times in ten, but another choice of orbitals often changes a share by 10 to 60% of itself, and typically moves a centre by 0.1 eV, or by 0.3 for an early metal's d and 0.7 for a metal's p."}, "notes": ["Our DFT code projects the states on free atoms' orbitals, made orthogonal by Löwdin's method, and our own script averages over energy, so counts and shares are approximate.", "A shell's centre is the mean energy of the middle 80% of its filled states, over all its element's atoms, and its marks are the means around their 10% and 90% points. Its count includes its share of the bonds, so a formally empty shell has one too.", "In our tests against measurement (in arXiv:1505.05245 and arXiv:2007.11150), r²SCAN put the d states of Zn and Cd 1.6 to 3.2 eV too high.", "Energies are from the Fermi level, and states are counted down to −12 eV, or −17 for Zn 3d. A shell may have gaps between its marks, so its centre is a mean and needn't be a level. Weight in a distant band can pull a mark far out, and the centre too.", "Densities of states are of both spins, and are converged to about 5%, except beside narrow peaks and in dips. Those at the Fermi level are averaged over about 0.1 eV, so beside a steep edge they take in its tail.", "These states are calculated without spin–orbit coupling, which would split Au 5d.", "The remaining notes are on the crystal's structure and ground state.", "r²SCAN can give a metal moments that are too large, or that the real one lacks, and can choose the wrong order."], "caution": "Some of these results are doubtful; see the notes after them.", "values": {"filled_shells": {"Mn 3d": {"electrons_per_atom": 5.7, "centre_eV": -3.21, "lower_mark_eV": -5.1, "upper_mark_eV": -1.2}, "Au 5d": {"electrons_per_atom": 9.8, "centre_eV": -5.21, "lower_mark_eV": -7.2, "upper_mark_eV": -3.7}, "Zn 3d": {"electrons_per_atom": 10.0, "centre_eV": -7.8, "lower_mark_eV": -8.3, "upper_mark_eV": -6.9}}, "states_at_the_fermi_level_per_eV_per_atom": 0.27, "mean_states_per_eV_per_atom_in_ranges_from_the_fermi_level": {"−1.5 to 0 eV": 0.3, "−0.3 to 0 eV": 0.27, "0 to 0.3 eV": 0.28, "0 to 1.5 eV": 0.3}, "shares_at_the_fermi_level_percent": {"Mn 3d": 19, "Au 5d": 6, "Zn 3d": 1, "the rest": 73}, "states_at_the_fermi_level_per_eV_per_atom_of_its_element": {"Mn 3d": 0.61, "Au 5d": 0.052, "Zn 3d": 0.006}}, "structure": {"cell": {"a": 5.015, "b": 5.45, "c": 6.912, "alpha": 85.43, "beta": 77.37, "gamma": 86.63}, "sites": [["Mn", "1a", 0, 0, 0], ["Au", "2i", 0.2213, 0.5293, 0.3135], ["Au", "2i", 0.2863, 0.7827, 0.6708], ["Zn", "1c", 0, 0.5, 0], ["Zn", "2i", 0.2136, 0.0215, 0.33], ["Zn", "2i", 0.2897, 0.2755, 0.6633], ["Zn", "2i", 0.4855, 0.2384, 0.0032]], "relaxed_in": "r²SCAN", "starting_structure": "a calculated one from the Alexandria database"}, "ground_state": {"method": "r²SCAN", "program": "our DFT code", "energy_above_hull_meV_per_atom": 41, "magnetic_order": "antiferromagnetic"}, "notes_on_the_results": {"notes": ["Within 1.5 eV of the Fermi level the density of states, per eV and atom and averaged over about 0.1 eV, is highest (0.37) at +1.30 eV. Within 1.5 eV of the Fermi level it is lowest (0.27) at +0.65 eV.", "The rest of the states lies in shells that aren't named, such as most elements' outer s, or in no orbital, as between the atoms. At the Fermi level it is so large that the named shells are a poor description. Most metals' empty p shells aren't projected on, so their neighbours' counts and shares take in part of that weight."]}, "run_times": {"this_property": ["Our DFT code, r²SCAN single point with density of states (24 atoms, 150 k-points, 810-point k-mesh for the density of states, spin-polarised): 4.3 min on 16 vCPUs (AMD EPYC)."]}}